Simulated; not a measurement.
{"film": "amorphous In–Mg oxide (In:Mg = 5:1)", "defect": "an oxygen vacancy", "method": "Plane-wave PAW DFT in our DFT code, at the one k-point (¼, ¼, ¼) and at the film's own fixed lattice. r²SCAN found the structures, with the middle of a smooth cutoff at 330 eV in the searches and then at 540 eV. HSE06, DD-PBE0 and HISS are single points at those structures, at 510 eV. DD-PBE0 has 1/ε∞ = 0.254 of exact exchange, by the film's calculated ε∞, and HISS is a double range-separated hybrid. An even number of electrons was relaxed without spin, and then tested for a lower magnetic state in r²SCAN, but in the hybrids only at saddles with a narrow gap. \"HSE06, relaxed\" is no single point, but has each structure converged again in HSE06. At each charge DFT relaxed starting structures about the site, and for a full shell that stayed there a learned potential proposed more. The lowest form at the site was taken, which needn't be the lowest in the cell. Where hops were searched, it then settled, step by step, into any lower minimum that it reaches with its electrons kept, either over less than 0.2 eV or, if that minimum is no hop away, by a way no higher than its lowest hop. Values are for the settled form unless they say otherwise. A vacancy lies at that O site of the perfect film which is left over when all O are matched to those by the least movement, so it can move while trapped electrons stay on some of the same metals. An ionised one often settles at another site, and its main level then includes that move. Annealing, which wasn't done, would let an ionised one find lower sites and the glass close up further about it, and so raise its levels. Where no other start held two electrons, some moved metals or an O by 1 to 3 Å to make room for them, and how fast such a form arises is unknown. A formation energy has the Fermi level at the conduction edge, counts O from ½O₂ and H from ½H₂ at rest, and has Kumagai and Oba's correction for a charge's images. A level (q/q′) is the Fermi level at which those charges tie. Levels are counted from the same method's conduction edge in the perfect cell, with its atoms at rest, so a negative one is in the gap and a positive one in the band. A hop moves an O or H by over 1.5 Å to another site, or changes what an H is bonded to. It keeps any trapped electrons at every minimum and saddle on its way, and in r²SCAN has a barrier back of at least 0.15 eV. Its barrier is r²SCAN's highest saddle over the start, with no zero-point energy or correction for images. Where it has several, those within 0.1 eV of that one were tested too, and some lower ones, as where its prefactor is large. Its rate adds the waiting time over any of them that lengthens the wait by a quarter or more in some method. An untested one may still be the slowest. A rate is along that one way, and counts no time in any minimum but the start. A hop's end may fall further. A single hop may be undone, so these aren't the activation energies of diffusion. Rates are from harmonic transition-state theory with quantum modes and no thermal expansion, times Skodje and Truhlar's tunnelling factor for a parabolic barrier. A prefactor is one saddle's rate divided by exp(−barrier/kT), so it includes the zero-point energy, which the barrier leaves out. Every method's rate has r²SCAN's prefactor, in which any other mode within 15 cm⁻¹ of zero counts as 15. A site that has no such form, as one that traps nothing, has no value. A hop is a site's lowest of its sort in r²SCAN, even where the defect would sooner ionise. A site has no value where none of that sort was converged, and may have none where its search suggests a lower one, so those that have one needn't be typical. Nor has it one in a method in which the hop is shallow, with a filled level at its start or a counted saddle over the conduction edge or within 0.3 eV of it. Two sites of a cell that give the same values, as where they lead to one form, count once. Each quantity is over the sites that have it in all the methods shown, and a method that lacks over a fifth of its sites isn't shown. Sites are grouped by the metals about the vacant site, the hydroxyl's O or the hydride, and for a level about the O that was taken out.", "film's_making": "The film is modelled by 6 cubic and periodic cells of 145 atoms, with no surface and no hydrogen of their own. They're fully oxidised (In at +3, Mg at +2), so no cation dopes them, and they have no carriers. A learned potential cooled each from a melt, at 30 K/ps from 1,900 to 700 K, at no pressure. Its cations began mixed at random, and cells so small can't show whether they would separate. 2 more of this film's cells were dropped for beginning to crystallise. r²SCAN relaxed the cells to zero pressure, though a cube keeps a shear stress, mostly of 1 to 2 GPa, and aged them: it put a vacancy (neutral, and +2) or a proton at each O, or a hydride beside each metal atom, relaxed, undid that and relaxed again, and kept forms that were over 0.04 eV lower with no O–O or metal–metal bond. A wider search can still find lower ones. A sputtered or ALD film isn't made so, and its structure may differ.", "known_errors": {"levels": "A random sample of defects was repeated, across some tens of amorphous oxides of In or Sn with various other cations. At the same structures, 34 r²SCAN levels differed in VASP by 0.03 eV, and 70 formation energies by 0.05 (root mean squares; 2 and 4% of the gap). From each method's conduction edge, 136 levels lay on average 0.53 eV higher in r²SCAN than in the RPA with G₀W₀'s edge, and 0.38 higher in HSE06 (20 and 14% of G₀W₀'s gap). DD-PBE0's and HISS's differed from the RPA's by 2 and 4% of it (root mean squares), though their gaps are 19 and 23% wider. None of those was a one-electron level, or that of a hydroxyl's own search. The following tests are of the same methods in amorphous In–Ga–Zn oxides, and not in this film. At 34 sites r²SCAN's search was repeated with twice the effort and another seed. Of their 60 forms, 49 kept their energy within 0.05 eV. Seven came out lower, by up to 0.4 eV (about 30% of r²SCAN's gap), and four higher, by up to 0.75. Forms in five compositions were relaxed again in cells eight times as large, in r²SCAN at the lower cutoff and with no new search. Some bare vacancies then gave their electrons to the band, and fell by 0.4 to 1.5 eV (30% of r²SCAN's gap or more), so the small cell can hold forms that a film wouldn't. They were all three neutral ones whose filled level lay within 0.3 eV of the conduction edge, three of 13 from there to 0.7, and seven of nine at +1 within 0.6, but none of 13 deeper forms. With electrons kept at the defect, 39 levels moved by 0.05 eV (root mean square; 4% of that gap), and 81 formation energies by 0.06, but 20 others, in which more than five atoms move over 0.5 Å, by 0.18 (15%). Where the ionised vacancy barely stays at its site, how far it settles depends on the search. ", "hops": "A random sample of defects was repeated, across some tens of amorphous oxides of In or Sn with various other cations. At the same structures, 55 r²SCAN barriers differed in VASP by 0.04 eV (root mean square; 5% of their mean). Against the RPA at the same structures, 227 barriers differed by 14% of their mean in r²SCAN, 8% in HSE06, 7% in DD-PBE0 and 18% in HISS (root mean squares). On average r²SCAN's were 7% lower, and HISS's 7% higher. The following tests are of the same methods in amorphous In–Ga–Zn oxides, and not in this film. At 34 sites r²SCAN's search was repeated with twice the effort and another seed. Of their 50 lowest barriers, 37 stayed within 0.05 eV. The rest moved by a median of 24%, and three several-fold, mostly as the defect began in another form. At the full cutoff and with opposite finite differences, 12 hops' r²SCAN prefactors moved by 0.08 of a decade (root mean square; 20%), but the harmonic approximation itself wasn't tested. Converged again in cells eight times as large, in r²SCAN at the lower cutoff, 61 barriers moved by 0.10 eV (root mean square; 12% of their mean), and most where the defect rearranges the film widely. Nine more had saddles whose filled level lay over r²SCAN's conduction edge or within 0.3 eV of it, and at least four of those ionised. Even with their electrons kept at the defect, the nine fell by 25% on average (17% in HSE06 at those structures), and two by over 75%. "}, "lab_check": {"levels": "Nothing that this method gives for defects in this film has been checked against measurements. Against six measured amorphous oxides with Sn or Mg, HSE06's gaps were on average 31% too narrow, and HISS's and DD-PBE0's 12 and 15% off (root mean squares). What follows is of the same method in oxides of In, Ga and Zn alone. We found no measured thermodynamic level or formation energy of this defect in an amorphous film, so those and their trends with composition are unchecked. In crystalline ZnO, each method makes the vacancy deep, with no stable +1 charge, as is observed. Its filled level's depth there was 32% (1.0 eV) less than its absorption peak's energy in HSE06, which misses our bar of 0.8 eV, and 9 to 11% less in DD-PBE0 and HISS. With no bar set, 53 neutral vacancies' filled levels in amorphous InGaZnO₄ were compared with the mean optical depths of states in two sorts of transistor, which were put down to vacancies only by comparison with DFT. On average HSE06's were 17 and 31% too shallow, DD-PBE0's 36 and 13% too deep, and HISS's within 15%. HSE06's gap of amorphous InGaZnO₄ is 21% under measured ones, and DD-PBE0's and HISS's are 8 to 9% over.", "hops": "Nothing that this method gives for defects in this film has been checked against measurements. Against six measured amorphous oxides with Sn or Mg, HSE06's gaps were on average 31% too narrow, and HISS's and DD-PBE0's 12 and 15% off (root mean squares). What follows is of the same method in oxides of In, Ga and Zn alone. We found no measured barrier or rate that is known to be this defect's, so these values are unchecked. Models of films' anneals and transistors' drift that were built on like calculations have missed their tests against measurements."}, "density_g/cm³": 6.47, "sites": "24 in 6 cells, each chosen at random, apart from its cell's others", "of_which_are_in_a_lower_form_of_their_cell,_to_which_the_defect_led,_and_needn't_be_typical": 4, "mean_gap_eV": {"r²SCAN": 1.23, "HSE06": 2.15, "DD-PBE0": 2.87, "HISS": 3.05, "HSE06, relaxed": 2.2}, "other_sites_by_their_stable_charge_at_the_conduction_edge,_before_any_hop": {"r²SCAN": {"+2": 20}, "HSE06": {"+2": 19, "0": 1}, "DD-PBE0": {"+2": 14, "0": 6}, "HISS": {"+2": 14, "0": 6}, "HSE06, relaxed": {"+2": 18}}, "sites_whose_lowest_way_out_found_in_r²SCAN_is_to_ionise,_by_charge": {"0": 20}, "the level (+2/0) from the conduction edge, in eV": {"sites": 18, "mean": {"r²SCAN": 0.69, "HSE06": 0.57, "DD-PBE0": 0.27, "HISS": 0.32, "HSE06, relaxed": 0.53}, "standard_deviation": {"r²SCAN": 0.35, "HSE06": 0.38, "DD-PBE0": 0.38, "HISS": 0.44, "HSE06, relaxed": 0.38}, "least": {"r²SCAN": 0.2, "HSE06": 0.06, "DD-PBE0": -0.25, "HISS": -0.27, "HSE06, relaxed": 0.04}, "most": {"r²SCAN": 1.39, "HSE06": 1.36, "DD-PBE0": 1.06, "HISS": 1.25, "HSE06, relaxed": 1.33}, "HSE06's_mean_by_the_metals": {"In3Mg": "0.55 at 11 sites", "In4": "0.79 at 5 sites"}, "note": "It leaves out the 4 at which r²SCAN traps nothing, and so is probably too deep for the film as a whole. At 10 of those 18 sites it rests on a form that is shallow in r²SCAN, with a filled level over the conduction edge or within 0.3 eV of it, and half or more of such forms ionised in a larger cell of an In–Ga–Zn oxide."}, "the level (+2/0) from the conduction edge once each charge has made the most downhill of its lowest few hops, if any, in eV": {"sites": 19, "mean": {"r²SCAN": 0.88, "HSE06": 0.75, "DD-PBE0": 0.44, "HISS": 0.49, "HSE06, relaxed": 0.71}, "standard_deviation": {"r²SCAN": 0.29, "HSE06": 0.32, "DD-PBE0": 0.32, "HISS": 0.38, "HSE06, relaxed": 0.31}, "least": {"r²SCAN": 0.44, "HSE06": 0.23, "DD-PBE0": -0.09, "HISS": -0.21, "HSE06, relaxed": 0.2}, "most": {"r²SCAN": 1.39, "HSE06": 1.36, "DD-PBE0": 1.06, "HISS": 1.25, "HSE06, relaxed": 1.33}, "HSE06's_mean_by_the_metals": {"In3Mg": "0.74 at 11 sites", "In4": "0.93 at 5 sites"}, "note": "It leaves out the 4 at which r²SCAN traps nothing, and so is probably too deep for the film as a whole. At 10 of those 19 sites it rests on a form that is shallow in r²SCAN, with a filled level over the conduction edge or within 0.3 eV of it, and half or more of such forms ionised in a larger cell of an In–Ga–Zn oxide."}, "the level (+2/0) from the conduction edge with both charges at the chosen site, before any settling elsewhere, in eV": {"sites": 16, "mean": {"r²SCAN": 0.42, "HSE06": 0.3, "DD-PBE0": -0.01, "HISS": 0.04, "HSE06, relaxed": 0.26}, "standard_deviation": {"r²SCAN": 0.27, "HSE06": 0.3, "DD-PBE0": 0.3, "HISS": 0.35, "HSE06, relaxed": 0.29}, "least": {"r²SCAN": -0.19, "HSE06": -0.35, "DD-PBE0": -0.67, "HISS": -0.68, "HSE06, relaxed": -0.37}, "most": {"r²SCAN": 0.84, "HSE06": 0.8, "DD-PBE0": 0.5, "HISS": 0.65, "HSE06, relaxed": 0.73}, "HSE06's_mean_by_the_metals": {"In3Mg": "0.27 at 11 sites", "In4": "0.50 at 3 sites"}, "note": "It leaves out the 4 at which r²SCAN traps nothing, and so is probably too deep for the film as a whole. At 9 of those 16 sites it rests on a form that is shallow in r²SCAN, with a filled level over the conduction edge or within 0.3 eV of it, and half or more of such forms ionised in a larger cell of an In–Ga–Zn oxide."}, "the formation energy at charge +2, in eV": {"sites": 22, "mean": {"r²SCAN": 2.2, "HSE06": 2.18, "DD-PBE0": 2.84, "HISS": 3.18, "HSE06, relaxed": 2.25}, "standard_deviation": {"r²SCAN": 0.7, "HSE06": 0.75, "DD-PBE0": 0.75, "HISS": 0.84, "HSE06, relaxed": 0.74}, "least": {"r²SCAN": 0.91, "HSE06": 0.77, "DD-PBE0": 1.41, "HISS": 1.56, "HSE06, relaxed": 0.82}, "most": {"r²SCAN": 3.21, "HSE06": 3.34, "DD-PBE0": 3.99, "HISS": 4.59, "HSE06, relaxed": 3.34}, "HSE06's_mean_by_the_metals": {"In2Mg2": "2.00 at 3 sites", "In3Mg": "2.39 at 10 sites", "In4": "1.90 at 8 sites"}}, "the formation energy at charge 0, in eV": {"sites": 20, "mean": {"r²SCAN": 3.53, "HSE06": 3.29, "DD-PBE0": 3.33, "HISS": 3.79, "HSE06, relaxed": 3.28}, "standard_deviation": {"r²SCAN": 0.42, "HSE06": 0.4, "DD-PBE0": 0.41, "HISS": 0.45, "HSE06, relaxed": 0.39}, "least": {"r²SCAN": 2.38, "HSE06": 2.21, "DD-PBE0": 2.22, "HISS": 2.49, "HSE06, relaxed": 2.25}, "most": {"r²SCAN": 4.15, "HSE06": 3.96, "DD-PBE0": 4.02, "HISS": 4.55, "HSE06, relaxed": 3.94}, "HSE06's_mean_by_the_metals": {"In3Mg": "3.43 at 11 sites", "In4": "3.24 at 5 sites"}, "note": "At 11 of those 20 sites it rests on a form that is shallow in r²SCAN, with a filled level over the conduction edge or within 0.3 eV of it, and half or more of such forms ionised in a larger cell of an In–Ga–Zn oxide."}, "the trapped electrons' Kohn–Sham level, where it's the highest filled one, at charge 0, from the conduction edge, in eV": {"sites": 20, "mean": {"r²SCAN": -0.27, "HSE06": -0.68, "DD-PBE0": -1.33, "HISS": -1.06, "HSE06, relaxed": -0.84}, "standard_deviation": {"r²SCAN": 0.27, "HSE06": 0.35, "DD-PBE0": 0.37, "HISS": 0.45, "HSE06, relaxed": 0.28}, "least": {"r²SCAN": -0.98, "HSE06": -1.59, "DD-PBE0": -2.28, "HISS": -2.19, "HSE06, relaxed": -1.64}, "most": {"r²SCAN": 0.08, "HSE06": -0.2, "DD-PBE0": -0.81, "HISS": -0.4, "HSE06, relaxed": -0.45}, "HSE06's_mean_by_the_metals": {"In3Mg": "-0.66 at 11 sites", "In4": "-0.57 at 5 sites"}, "note": "It leaves out any site whose level is buried in the valence band in one of these methods, and so may be too shallow. At 11 of those 20 sites it rests on a form that is shallow in r²SCAN, with a filled level over the conduction edge or within 0.3 eV of it, and half or more of such forms ionised in a larger cell of an In–Ga–Zn oxide."}, "the barrier of the lowest hop found at charge +2 (the vacancy moves), in eV": {"sites": 21, "mean": {"r²SCAN": 0.58, "HSE06": 0.62, "DD-PBE0": 0.62, "HISS": 0.67, "HSE06, relaxed": 0.61}, "standard_deviation": {"r²SCAN": 0.24, "HSE06": 0.29, "DD-PBE0": 0.29, "HISS": 0.36, "HSE06, relaxed": 0.28}, "least": {"r²SCAN": 0.24, "HSE06": 0.19, "DD-PBE0": 0.19, "HISS": 0.15, "HSE06, relaxed": 0.2}, "most": {"r²SCAN": 1.05, "HSE06": 1.14, "DD-PBE0": 1.14, "HISS": 1.29, "HSE06, relaxed": 1.14}, "HSE06's_mean_by_the_metals": {"In2Mg2": "0.69 at 3 sites", "In3Mg": "0.65 at 10 sites", "In4": "0.59 at 7 sites"}}, "log10 of the rate per second of the lowest hop found at charge +2 (the vacancy moves), at 100 °C": {"sites": 21, "mean": {"r²SCAN": 5.2, "HSE06": 4.6, "DD-PBE0": 4.6, "HISS": 3.8, "HSE06, relaxed": 4.7}, "standard_deviation": {"r²SCAN": 2.6, "HSE06": 3.1, "DD-PBE0": 3.1, "HISS": 4.1, "HSE06, relaxed": 3.0}}, "log10 of the rate per second of the lowest hop found at charge +2 (the vacancy moves), at 250 °C": {"sites": 21, "mean": {"r²SCAN": 7.4, "HSE06": 7.0, "DD-PBE0": 7.0, "HISS": 6.4, "HSE06, relaxed": 7.0}, "standard_deviation": {"r²SCAN": 1.8, "HSE06": 2.0, "DD-PBE0": 2.0, "HISS": 2.7, "HSE06, relaxed": 2.0}}, "log10 of the rate per second of the lowest hop found at charge +2 (the vacancy moves), at 400 °C": {"sites": 21, "mean": {"r²SCAN": 8.6, "HSE06": 8.3, "DD-PBE0": 8.3, "HISS": 7.9, "HSE06, relaxed": 8.4}, "standard_deviation": {"r²SCAN": 1.3, "HSE06": 1.5, "DD-PBE0": 1.5, "HISS": 2.0, "HSE06, relaxed": 1.4}}, "the barrier of the lowest hop found at charge 0 (the vacancy moves), in eV": {"sites": 6, "mean": {"DD-PBE0": 1.6}, "standard_deviation": {"DD-PBE0": 0.37}, "least": {"DD-PBE0": 1.23}, "most": {"DD-PBE0": 2.04}, "note": "In r²SCAN the defect would probably ionise first at 6 of them, and the hop is shallow at 6 of them, where a larger cell would probably lower its barrier."}, "log10 of the rate per second of the lowest hop found at charge 0 (the vacancy moves), at 100 °C": {"sites": 6, "mean": {"DD-PBE0": -7.9}, "standard_deviation": {"DD-PBE0": 4.9}}, "log10 of the rate per second of the lowest hop found at charge 0 (the vacancy moves), at 250 °C": {"sites": 6, "mean": {"DD-PBE0": -1.7}, "standard_deviation": {"DD-PBE0": 3.5}}, "log10 of the rate per second of the lowest hop found at charge 0 (the vacancy moves), at 400 °C": {"sites": 6, "mean": {"DD-PBE0": 1.7}, "standard_deviation": {"DD-PBE0": 2.7}}}